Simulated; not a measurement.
{"formula": "KCrO2", "space_group": "P6_3/mmc", "property": "refractive index and optical absorption", "method": {"name": "r²SCAN+U by independent particles, moved to HSE06's gap, without excitons, local fields, phonons or spin–orbit coupling", "program": "dft", "known_error": "We have no test on magnets, and in our tests on 54 other crystals with direct gaps over 1.2 eV, it missed the refractive index measured below the gap by 3% on average."}, "notes": ["In a magnet one shift for all transitions is crude, and those within an ion's own shell, which colour many such crystals, are missing. Its magnetic order, with its orbitals, has less symmetry than the given structure, and so adds to any difference between polarisations. Domains, or warmth, would average that part out.", "The onsets share the error of HSE06's gap. In our tests on 44 magnetic insulators of 3d metals, HSE06 missed the measured gap, mostly an edge of absorption, by 0.7 eV on average, and was usually too wide.", "The remaining notes are on the crystal's structure and ground state.", "In our tests on oxides, the gap in r²SCAN with a U missed measured ones by 0.5 eV on average, and was about as often too wide as too narrow.", "r²SCAN+U can choose the wrong magnetic order, or give one to a crystal that really has none."], "caution": "Some of these results are doubtful; see the notes after them.", "values": {"refractive_index_at_long_wavelengths": 1.96, "electronic_permittivity": 3.83, "refractive_index_at_589_nm": 2.0, "refractive_index_at_589_nm_by_polarisation": {"across c": 2.04, "along c": 1.91}, "birefringence_at_long_wavelengths": 0.12, "birefringence_at_589_nm": 0.134, "abbe_number": 35, "onset_of_direct_absorption_at_1_per_μm_eV": 5.08, "onset_above_band_gap_eV": 0.21, "onset_of_direct_absorption_at_10_per_μm_eV": 5.28, "direct_absorption_at_589_nm_per_μm": 0, "efficiency_of_an_ideal_solar_cell_0.5_μm_thick_by_direct_absorption_percent": 0.0}, "structure": {"cell": {"a": 3.048, "c": 11.91}, "sites": [["K", "2c", "1/3", "2/3", 0.25], ["Cr", "2a", 0, 0, 0], ["O", "4f", "1/3", "2/3", 0.5858]], "relaxed_in": "r²SCAN+U (U = 1 eV on Cr)", "starting_structure": "a calculated one from the Materials Project"}, "ground_state": {"method": "r²SCAN+U", "program": "dft", "energy_above_hull_meV_per_atom": 0, "magnetic_order": "antiferromagnetic"}, "notes_on_the_results": {"notes": ["Every transition is moved up by 1.51 eV, which makes the least direct gap 4.97 eV, as in HSE06. The band gap in HSE06 is 4.88 eV, and without phonons nothing is absorbed between the two.", "The transition across r²SCAN+U's least direct gap is weak: its Kane energy 2|p|²/m is 0.03 eV, as a mean over polarisations (0.04 across c and 0.01 along c). Several states lie at each end, and the Kane energy is summed over those at one end. The first transition at that point whose mean Kane energy is 1 eV or more lies 1.42 eV higher.", "Some polarisation reaches 1 per μm at 4.99 eV, and at 5.17 eV all of them do, a spread of 0.18 eV. By axis, it is first reached at 5.07 eV across c and 5.17 eV along c. In between, the strongest absorption falls back to 1.6 per μm, at 5.09 eV.", "Up to 12 eV, the mean ε₂, smoothed, has peaks of 1.8 at 5.6 eV, 6.0 at 7.6 eV, 4.9 at 9.2 eV and 2.5 at 11.2 eV.", "The order of its spins splits polarisations that the given structure makes alike, so the spread of the onsets is unsure, and the birefringence may owe something to that order.", "The remaining notes are on the crystal's structure and ground state.", "The lowest calculated mixture of competing phases rests on the fitted energy of Cr, with which that metal's compounds are usually off by 0.1 eV for each of its atoms, and seldom by over 0.3. Alloys and other metal-rich compounds of Cr are left out in r²SCAN+U, and one of them might lower the mixture."]}, "run_times": {"this_property": ["HSE06 single point with band energies (32 atoms, 18 k-points, bands at 9 k-points, spin-polarised): 1.8 min on 16 vCPUs (AMD EPYC).", "r²SCAN+U single point with independent-particle optics, 2 runs (32 atoms, 144 k-points, spin-polarised): 96 s (1 k-point for the optics, 88 empty bands) and 92 min (127 empty bands) on 16 vCPUs (AMD EPYC).", "Together these used 26 vCPU-hours."]}}